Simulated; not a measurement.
{"formula": "CoAs3", "space_group": "Im-3", "property": "the elastic constants, and the bulk, shear and Young's moduli, in a hybrid", "method": {"name": "small strains in a hybrid, starting from the crystal as relaxed in B3LYP", "program": "dft", "run_in": "B3LYP", "as_run": ["The DFT code strained the relaxed crystal in B3LYP. Its stresses are corrected for a coarse k-mesh by runs of r²SCAN. r²SCAN has next to no gap there, so that correction is rough. With unscreened exchange a metal's shear constants may be further off."], "in_general": "The crystal is strained slightly along each independent direction, in the hybrid that relaxed it and its own magnetic order. Each cell's atoms are relaxed on a coarse k-mesh, and r²SCAN's change of stress on a fine one corrects for that, except in a magnetic or correlated insulator, or where a strain nearly closes r²SCAN's gap. The moduli are Hill's means at 0 K. The DFT code relaxes the crystal and each strained cell's atoms, and gives the stresses. Our own scripts combine them and fit the constants."}, "caution": "Some of these results are doubtful; see the notes after them.", "structure": {"cell": {"a": 8.326}, "sites": [["Co", "8c", 0.25, 0.25, 0.25], ["As", "24g", 0, 0.1491, 0.3434]], "relaxed_in": "B3LYP", "starting_structure": "a measured one from the Crystallography Open Database"}, "values": {"bulk_modulus_in_GPa": 104, "shear_modulus_in_GPa": 91, "Young's_modulus_in_GPa": 211}, "notes_on_the_results": {"notes": ["The DFT code strained the relaxed crystal in B3LYP. Its stresses are corrected for a coarse k-mesh by runs of r²SCAN. r²SCAN has next to no gap there, so that correction is rough. With unscreened exchange a metal's shear constants may be further off.", "Elastic constants in GPa (atoms relaxed under strains of about 2%): C₁₁ = 241, C₁₂ = 35.9, C₄₄ = 83.9.", "A polycrystal, by Hill's mean: bulk modulus 104 GPa, shear modulus 90.9 GPa, Young's modulus 211 GPa, Poisson's ratio 0.16.", "With 64 k-points on the coarse mesh in place of 27, the bulk and shear moduli are 104 and 90.5 GPa, and single strains' stiffnesses move by up to 1%.", "Held at the hybrid's lattice and not its own, and with its atoms relaxed, r²SCAN gives a bulk modulus of 99.3 GPa and a shear modulus of 88.1 GPa."], "on_the_method": {"caveats": ["With 64 k-points on the coarse mesh in place of 27, the bulk and shear moduli are 104 and 90.5 GPa, and single strains' stiffnesses move by up to 1%."]}}, "run_times": {"this_calculation": ["r²SCAN relaxation in a fixed cell for the elastic constants, 3 runs (16 atoms, 8×8×8 k-mesh): from 39 s (3 steps) to 2.0 min (4 steps) on 16 vCPUs, summing to 4.6 min.", "B3LYP relaxation in a fixed cell for the elastic constants, 2 runs (16 atoms, 3×3×3 k-mesh, 4 steps): 3.2 to 3.6 min each on 16 vCPUs (AMD EPYC).", "r²SCAN single point for the elastic constants, 4 runs (16 atoms): from 11 s (3×3×3 k-mesh) to 29 s (4×4×4 k-mesh) on 4 vCPUs (AMD EPYC), summing to 80 s.", "r²SCAN single point for the elastic constants, 2 runs (16 atoms, 8×8×8 k-mesh): 26 s each on 16 vCPUs (AMD EPYC).", "B3LYP single point for the elastic constants, 2 runs (16 atoms, 4×4×4 k-mesh): 2.5 to 8.0 min each on 16 vCPUs.", "Together these used 6.2 vCPU-hours."]}}